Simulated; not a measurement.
{"step": "a step that breaks Hf13–H227, Hf19–H227, Hf22–H226 and Hf23–O85 and forms Hf13–H226, Hf19–H226, Hf22–O117, Hf22–H227 and Hf23–O184, which the search gave in place of the O vacancy + H₂ → 2 H on its cations", "site": "a vacancy of O", "place": "5.4 Å into the amorphous HfO₂ from interface 1, amorphous HfO₂ under amorphous SiO₂", "stack": "amorphous HfO₂ on amorphous SiO₂ (model 2)", "model": "The clean cell has 225 atoms and is 11.0 × 11.0 Å in the plane. It repeats 12 Å of amorphous HfO₂ and 13 Å of amorphous SiO₂, with no vacuum. The periodic stack has 12 Å of amorphous HfO₂ and 13 Å of amorphous SiO₂, with two abrupt interfaces and no hydrogen. Both glasses were melted and quenched together, with walls to keep their cations from mixing, on the learned potential NEP89, and then annealed on the learned potential PET-MAD, while a restraint kept the layers from polarising along the normal. This one was chosen from 12 that r²SCAN relaxed, by their energies, gaps, built-in fields and odd coordinations. r²SCAN aged it by keeping whichever of 630 local disturbances lowered it, and relaxed its atoms and its period at a fixed area. It is one model of many possible local structures.", "method": "Plane-wave PAW DFT in our DFT code, with waves that fade out about a cutoff of 510 eV and end at 561, the one k-point (¼, ¼, ¼) and 0.01 eV of Gaussian smearing. A model of springs sketched routes for this step, with its possible partners and the sides from which they meet. PET-MAD and another learned potential followed those, and proposed 2 routes. The meta-GGA r²SCAN took a single point at each one's top, and relaxed the ends of each, with all atoms free in a fixed lattice. It ran a climbing-image nudged elastic band of five inner images on 1 of them. The screened hybrid HSE06 then relaxed that route's ends and band again. The values in the double range-separated hybrid HISS are single points on HSE06's structures. The values in r²SCAN+rVV10 and the GGA RPBE are single points on r²SCAN's structures. The periodic images of each stage's fitted dipole are removed by this study's own model of layered dielectrics. Every functional's start, top and end were solved with a search for lower electronic states. This is one step at one site of one model, and another mechanism can be lower. The energies have no vibrations, tunnelling or temperature.", "known_errors": "Against 10 measured activation energies of H₂'s reaction with dangling bonds and of the H's loss, with zero-point terms, HSE06 was 0.35 eV off on average (16% of their size). That missed our marks, but beat predicting no change between like cases. The others' mean misses were: HISS 0.36 eV (17%), r²SCAN 0.39 eV (18%). At the Si and Ge of a channel, its barriers counted from H₂ in the gas were on average 0.33 eV too low (21%), and its energies to free an H atom 0.48 eV too high (18%). Some of the measured barriers count from H₂ dissolved in the oxide, which could move that first error by 0.1 eV (6%) either way. Those are all in Si, SiGe, SiC or SiO₂, and no other material's, passivant's or step's energy was checked. In 162 cases drawn at random, a wider search from another seed found a top over 0.1 eV lower in r²SCAN for 11, by up to 1.05 eV (65% of its barrier). In 124 cases, VASP's r²SCAN barrier on the same structures differed by 0.01 eV on average (0.9%). A site alone was relaxed once from the clean stack's structure, with no search for lower forms. ", "notes": ["The path was begun for the named step, so a more direct one between these ends can be much lower.", "In HSE06 and r²SCAN the step between the relaxed ends differs from its name, as H226–H227 is parted at both ends."], "conventions": "The reaction energy is the end's less the start's. Each is this route's own local minimum, with the reactants or the products side by side, and their lowest form can lie well under it. Atoms keep their numbers in the clean stack, but for added ones and the site's own H, which follow those, and z runs across the layers. Each near atom is given in one periodic image, so a bond may cross the cell's edge. An IAO charge is an atom's charge in our DFT code's intrinsic atomic orbitals.", "bonds_in_HSE06": {"broken": ["Hf13–H227", "Hf19–H227", "Hf22–H226", "Hf23–O85"], "formed": ["Hf13–H226", "Hf19–H226", "Hf22–O117", "Hf22–H227", "Hf23–O184"]}, "barrier_eV": {"HSE06": 1.16, "HISS": 1.24, "r²SCAN": 1.15, "r²SCAN+rVV10": 1.17, "RPBE": 0.99}, "reverse_barrier_eV": {"HSE06": 1.13, "HISS": 1.2, "r²SCAN": 1.16, "r²SCAN+rVV10": 1.21, "RPBE": 0.96}, "reaction_energy_eV": {"HSE06": 0.03, "HISS": 0.05, "r²SCAN": -0.02, "r²SCAN+rVV10": -0.03, "RPBE": 0.03}, "eV over the neutral site alone and H₂ in the gas": {"start": {"HSE06": -1.5, "HISS": -1.73, "r²SCAN": -1.56, "r²SCAN+rVV10": -1.67, "RPBE": -0.95}, "top": {"RPBE": 0.03}, "end": {"HSE06": -1.48, "HISS": -1.68, "r²SCAN": -1.58, "r²SCAN+rVV10": -1.7, "RPBE": -0.93}}, "agreement_of_the_functionals": {"spread_of_the_barrier": "0.25 eV, or 22% of HSE06's barrier", "all_give_the_reaction_energy_one_sign": false}, "paths": {"HSE06": {"distance_along_it_angstrom": [0.0, 1.47, 3.06, 4.67, 6.17, 7.86, 9.48], "uncorrected_energy_eV": [0.0, 0.03, 0.22, 0.85, 1.16, 0.64, 0.03], "lengths_angstrom": {"Hf13–H226": [3.1, 3.01, 2.27, 2.08, 2.03, 2.07, 2.08], "Hf13–H227": [2.14, 2.08, 2.08, 2.78, 3.41, 3.82, 3.0], "Hf19–H226": [3.88, 3.86, 3.63, 3.57, 3.29, 2.87, 2.17], "Hf19–H227": [2.08, 2.17, 2.19, 2.89, 3.94, 4.38, 3.86], "Hf22–O117": [3.06, 2.54, 3.23, 3.34, 3.02, 2.27, 2.53], "Hf22–H226": [2.02, 1.98, 1.92, 1.84, 1.85, 2.21, 3.61], "Hf22–H227": [3.65, 3.61, 3.82, 3.32, 2.42, 1.94, 1.98], "Hf23–O85": [2.29, 3.34, 3.34, 3.34, 3.36, 3.41, 3.37], "Hf23–O184": [3.19, 2.31, 2.26, 2.27, 2.26, 2.26, 2.29], "Hf26–H227": [3.31, 3.31, 3.17, 2.15, 2.19, 2.28, 2.77], "Hf35–H226": [2.19, 2.14, 2.7, 3.42, 3.32, 2.33, 1.98], "H226–H227": [2.05, 2.03, 1.94, 1.84, 1.88, 1.9, 2.03]}}, "r²SCAN": {"distance_along_it_angstrom": [0.0, 1.58, 2.92, 4.59, 6.05, 7.71, 9.33], "uncorrected_energy_eV": [0.0, -0.02, 0.21, 0.88, 1.15, 0.6, -0.02], "lengths_angstrom": {"Hf13–H226": [3.1, 2.97, 2.34, 2.07, 2.03, 2.06, 2.07], "Hf13–H227": [2.13, 2.07, 2.05, 2.75, 3.38, 3.8, 3.01], "Hf19–H226": [3.89, 3.84, 3.66, 3.59, 3.33, 2.88, 2.18], "Hf19–H227": [2.08, 2.17, 2.19, 2.85, 3.9, 4.36, 3.85], "Hf22–O117": [3.02, 2.51, 3.17, 3.33, 3.01, 2.27, 2.47], "Hf22–H226": [2.01, 1.97, 1.93, 1.83, 1.84, 2.19, 3.59], "Hf22–H227": [3.64, 3.61, 3.82, 3.36, 2.48, 1.94, 1.97], "Hf23–O85": [2.29, 3.39, 3.36, 3.36, 3.38, 3.42, 3.39], "Hf23–O184": [3.17, 2.27, 2.25, 2.26, 2.26, 2.25, 2.28], "Hf26–H227": [3.32, 3.31, 3.2, 2.17, 2.16, 2.27, 2.74], "Hf35–H226": [2.17, 2.14, 2.61, 3.39, 3.33, 2.34, 1.98], "H226–H227": [2.06, 2.03, 1.95, 1.84, 1.87, 1.89, 2.03]}}}, "hydrogen's_vibrations_in_r²SCAN": {"moving_atoms_with_all_others_held": ["H226", "H227"], "harmonic_modes_per_cm": {"start": [760, 805, 996, 1108, 1375, 1629], "top": [562, 766, 1053, 1130, 1354, 1771], "end": [725, 892, 1021, 1146, 1462, 1571], "H₂ in the gas": [4437]}, "note": "The top's unstable mode needs atoms that are held here, so it isn't among these, and the top's zero-point term keeps a mode too many.", "zero_point_energy_to_add_eV": {"barrier": {"H": -0.002, "D": -0.002}, "top_over_H₂_in_the_gas": {"H": 0.14, "D": 0.1}, "reverse_barrier": {"H": -0.011, "D": -0.008}, "reaction_energy": {"H": 0.009, "D": 0.006}}}, "rates": {"about": "Estimates as (kT/h) exp(−barrier/kT), with any zero-point term above, and with no entropy or tunnelling. They are for atoms that already lie as at that end, so the supply of a reactant isn't in them. A barrier under 0.15 eV has none, nor has a path with no top between its ends, or an end that is held or that lies over a dip. The isotope ratio is from the harmonic partition functions of the modes above. An error of 0.1 eV is a factor of 18 at 125 °C, and of 6 at 400 °C.", "forward at 125 °C": {"log10_per_second": {"HSE06": -1.7, "HISS": -2.8, "r²SCAN": -1.6, "r²SCAN+rVV10": -1.9, "RPBE": 0.4}, "spread_in_decades": 3.2, "rate_over_that_with_D_for_every_moving_H": 1.0}, "forward at 400 °C": {"log10_per_second": {"HSE06": 4.5, "HISS": 3.9, "r²SCAN": 4.6, "r²SCAN+rVV10": 4.4, "RPBE": 5.7}, "spread_in_decades": 1.8, "rate_over_that_with_D_for_every_moving_H": 1.0}, "reverse at 125 °C": {"log10_per_second": {"HSE06": -1.2, "HISS": -2.1, "r²SCAN": -1.6, "r²SCAN+rVV10": -2.3, "RPBE": 0.9}, "spread_in_decades": 3.2, "rate_over_that_with_D_for_every_moving_H": 1.0}, "reverse at 400 °C": {"log10_per_second": {"HSE06": 4.8, "HISS": 4.2, "r²SCAN": 4.5, "r²SCAN+rVV10": 4.2, "RPBE": 6.0}, "spread_in_decades": 1.8, "rate_over_that_with_D_for_every_moving_H": 1.0}}, "electrons_in_HSE06": {"gap of amorphous HfO₂, eV": 5.55, "start": {"iao_charges": {"H226": -0.35, "H227": -0.28, "Hf22": 1.53, "Hf35": 1.48, "Hf26": 1.59, "Hf13": 1.44}, "localised orbitals over the valence edge of amorphous HfO₂": [{"eV": 0.51, "spin": "both", "filling": 1.0, "largest_shares": {"H226": 0.26, "H227": 0.19, "O84": 0.08, "O210": 0.06}}]}, "top": {"iao_charges": {"H226": -0.24, "Hf22": 1.46, "Hf35": 1.55, "Hf26": 1.54, "Hf13": 1.44}, "localised orbitals over the valence edge of amorphous HfO₂": [{"eV": 0.89, "spin": "both", "filling": 1.0, "largest_shares": {"H227": 0.27, "H226": 0.24, "O84": 0.07, "O66": 0.06}}, {"eV": 5.36, "spin": "both", "filling": 0.0, "largest_shares": {"Hf35": 0.1, "Hf13": 0.09, "Hf37": 0.06, "H226": 0.06}}]}, "end": {"iao_charges": {"H226": -0.28, "H227": -0.32, "Hf22": 1.52, "Hf35": 1.48, "Hf26": 1.6, "Hf13": 1.42}, "localised orbitals over the valence edge of amorphous HfO₂": [{"eV": 0.55, "spin": "both", "filling": 1.0, "largest_shares": {"H226": 0.24, "H227": 0.2, "O210": 0.09, "O84": 0.06}}]}}, "ends_in_HSE06": {"start": [{"atom": "H226", "bonds_angstrom": {"Hf22": 2.016, "Hf35": 2.189}, "bond_angles_degrees": [149.2]}, {"atom": "H227", "bonds_angstrom": {"Hf35": 1.979, "Hf19": 2.08, "Hf13": 2.137}, "bond_angles_degrees": [93.7, 114.4, 141.5]}, {"atom": "Hf22", "bonds_angstrom": {"O66": 1.996, "O95": 2.009, "H226": 2.016, "O83": 2.029, "O201": 2.17, "O188": 2.473}}, {"atom": "Hf35", "bonds_angstrom": {"H227": 1.979, "O185": 2.055, "O175": 2.096, "O173": 2.161, "H226": 2.189, "O84": 2.27, "O197": 2.3, "O180": 2.305}}, {"atom": "Hf26", "bonds_angstrom": {"O117": 2.021, "O118": 2.03, "O180": 2.045, "O86": 2.093, "O167": 2.211, "O215": 2.55}}, {"atom": "Hf13", "bonds_angstrom": {"O197": 2.016, "O210": 2.044, "O222": 2.068, "O66": 2.076, "H227": 2.137, "O94": 2.14, "O46": 2.206}}], "end": [{"atom": "H226", "bonds_angstrom": {"Hf35": 1.983, "Hf13": 2.079, "Hf19": 2.168}, "bond_angles_degrees": [94.1, 114.6, 146.5]}, {"atom": "H227", "bonds_angstrom": {"Hf22": 1.981, "Hf35": 2.144}, "bond_angles_degrees": [149.1]}, {"atom": "Hf22", "bonds_angstrom": {"H227": 1.981, "O66": 1.985, "O95": 2.016, "O83": 2.026, "O201": 2.395, "O188": 2.412, "O117": 2.525}}, {"atom": "Hf35", "bonds_angstrom": {"H226": 1.983, "O175": 2.083, "O185": 2.086, "O173": 2.133, "H227": 2.144, "O197": 2.279, "O180": 2.286, "O84": 2.295}}, {"atom": "Hf26", "bonds_angstrom": {"O180": 2.01, "O118": 2.035, "O117": 2.059, "O86": 2.122, "O167": 2.209, "O215": 2.53}}, {"atom": "Hf13", "bonds_angstrom": {"O197": 2.018, "O210": 2.057, "H226": 2.079, "O222": 2.08, "O66": 2.083, "O94": 2.113, "O46": 2.245}}]}, "near_atoms_in_HSE06_angstrom": {"start": {"H227": [0.78, 1.45, -0.87], "H226": [0.01, -0.41, -0.51], "Hf35": [1.98, 0.25, 0.16], "Hf26": [-1.37, 1.2, 1.64], "Hf22": [-1.11, -1.53, -1.76], "O84": [1.16, -1.35, 1.54], "O180": [0.67, 1.4, 1.66], "O117": [-2.53, 0.26, 0.27], "O95": [0.19, -2.92, -1.12], "O197": [2.16, -0.1, -2.11], "O86": [-1.05, -0.47, 2.86], "O188": [-1.85, -2.41, 0.43], "Hf14": [0.12, -3.02, 1.07], "O167": [-0.97, 3.1, 0.59], "Hf13": [0.91, 1.22, -2.99], "O66": [-0.41, -0.37, -3.22], "O94": [-0.81, 2.28, -2.3], "O175": [3.49, -1.12, -0.31], "O83": [-3.09, -1.14, -2.01], "O173": [3.2, 1.97, -0.32], "O185": [3.22, 0.63, 1.76], "Hf19": [0.18, 3.44, -0.98], "O210": [1.74, 2.99, -2.37], "O118": [-2.36, 2.7, 2.57], "O215": [-3.4, 0.17, 2.79], "O85": [1.78, 4.54, -0.31], "Hf23": [1.41, -4.55, -1.51], "O201": [-1.55, -2.64, -3.58], "O184": [3.01, -2.76, -3.62], "O222": [2.43, 1.34, -4.39], "O101": [-2.69, -3.96, -1.79], "O46": [0.03, 2.22, -4.75]}, "top, those over 0.1 Å from the start": {"H227": [0.0, 0.0, 0.0], "H226": [-0.55, 0.63, -1.68], "Hf35": [2.09, 0.26, 0.3], "Hf26": [-1.12, 1.18, 1.46], "Hf22": [-0.98, -1.15, -1.89], "O84": [1.27, -1.4, 1.53], "O180": [0.86, 1.52, 1.69], "O95": [0.3, -2.52, -1.12], "O197": [2.03, 0.0, -1.91], "O86": [-1.03, -0.46, 2.76], "O188": [-1.8, -2.51, 0.51], "Hf14": [0.2, -3.09, 1.02], "O167": [-0.92, 3.11, 0.47], "Hf13": [0.79, 1.28, -3.06], "O66": [-0.15, -0.46, -3.6], "O94": [-0.79, 2.6, -2.45], "O175": [3.61, -1.01, -0.23], "O83": [-2.99, -1.01, -2.07], "O173": [3.28, 1.93, -0.21], "O185": [3.32, 0.65, 1.87], "Hf19": [0.12, 3.8, -1.05], "O210": [1.66, 2.89, -2.12], "O118": [-2.21, 2.6, 2.51], "O215": [-3.46, 0.08, 2.9], "O85": [1.76, 4.22, -0.03], "Hf23": [1.5, -3.99, -1.88], "O184": [2.63, -2.72, -3.38], "O222": [2.43, 1.45, -4.31], "O101": [-2.8, -3.95, -1.83]}, "end, those over 0.1 Å from the start": {"H227": [0.04, -0.18, -0.44], "H226": [0.92, 1.59, -0.86], "Hf26": [-1.32, 1.2, 1.54], "Hf22": [-1.16, -1.26, -1.59], "O117": [-2.37, 0.16, 0.11], "O95": [0.25, -2.63, -1.15], "Hf14": [0.22, -3.12, 0.99], "O66": [-0.46, -0.27, -3.16], "O175": [3.58, -1.01, -0.25], "O173": [3.35, 1.91, -0.31], "O185": [3.17, 0.74, 1.88], "Hf19": [0.19, 3.62, -1.03], "O210": [1.76, 3.08, -2.43], "O215": [-3.33, 0.2, 2.7], "O85": [1.83, 4.14, -0.07], "Hf23": [1.52, -4.04, -1.88], "O184": [2.72, -2.8, -3.39]}}, "other_routes_in_r²SCAN": ["Both its ends relaxed to the same bonds."], "run_times": ["r²SCAN relaxation in our DFT code (225 atoms): 92 s on 16 vCPUs (AMD EPYC).", "r²SCAN single point with a search for lower states in our DFT code, 5 runs (224 to 226 atoms): 206 to 941 s each on 16 vCPUs (AMD EPYC, Intel Xeon).", "sketches of the reaction's routes from a model of springs: 6 s on 2 vCPUs (AMD EPYC).", "searches for saddles and their ends with a learned potential, and not DFT (226 atoms): 10 s on one shared H100.", "search of the reaction's routes with the learned potential PET-MAD (226 atoms): 1,264 s on 16 vCPUs (AMD EPYC).", "r²SCAN single point in our DFT code, 2 runs (226 atoms): 66 to 97 s each on 16 vCPUs (AMD EPYC, AMD EPYC 9755).", "r²SCAN relaxation of a reaction's end in our DFT code, 5 runs (224 to 226 atoms): 99 to 388 s each on 16 vCPUs (AMD EPYC, Intel Xeon, Intel Xeon 6975P-C).", "r²SCAN elastic band in our DFT code (226 atoms): 1,506 s on 16 vCPUs (AMD EPYC).", "HSE06 relaxation in our DFT code (225 atoms): 489 s on 16 vCPUs (AMD EPYC).", "HSE06 single point with a search for lower states in our DFT code (225 atoms): 54 s on one H200.", "HSE06 relaxation of a reaction's end in our DFT code, 2 runs (226 atoms): 570 to 749 s each on 16 vCPUs (AMD EPYC, Intel Xeon).", "HSE06 elastic band in our DFT code (226 atoms): 3,006 s on 32 vCPUs (AMD EPYC).", "HSE06 single point with a search for lower states in our DFT code, 4 runs (224 to 226 atoms): 48 to 52 s each on one H100.", "HSE06 relaxation of a reaction's end in our DFT code (224 atoms): 24 s on one H100.", "HISS single point with a search for lower states in our DFT code, 4 runs (224 to 226 atoms): 65 to 73 s each on one H100.", "HISS single point with a search for lower states in our DFT code (225 atoms): 68 s on one H200.", "RPBE single point with a search for lower states in our DFT code, 5 runs (224 to 226 atoms): 127 to 396 s each on 16 vCPUs (AMD EPYC, Intel Xeon, Intel Xeon 6975P-C).", "r²SCAN+rVV10 single point with a search for lower states in our DFT code, 5 runs (224 to 226 atoms): 165 to 554 s each on 16 vCPUs (AMD EPYC, Intel Xeon, Intel Xeon 6975P-C).", "r²SCAN displacements of hydrogen in our DFT code, 3 runs (226 atoms): 356 to 713 s each on 16 vCPUs (AMD EPYC, Intel Xeon)."]}